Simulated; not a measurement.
{"formula": "Ba5Pd2Au5", "space_group": "C2/m", "property": "electric field gradients and quadrupole couplings", "method": {"name": "r²SCAN", "program": "our DFT code", "known_error": "These runs use's own PAW data, which differ from the ground state's."}, "notes": ["The gradients are for atoms at rest. Vzz is the tensor's principal value of largest size. A coupling is the size of eQVzz/h, for the isotope's tabulated quadrupole moment Q (Stone, IAEA, INDC(NDS)-0833, 2021). A site's number counts its element's sites in the structure's order.", "Spin–orbit coupling is left out, which can move the gradients at and beside Au. In our tests it moved some heavy elements' by next to nothing, and Bi's in Bi₂Se₃ by over half."], "caution": "Some of these results are doubtful; see the notes after them.", "values": {"sites": {"Ba1": {"Vzz_1e21_V_per_m2": 8.63, "asymmetry": 0.55, "isotope": "137Ba", "quadrupole_coupling_size_MHz": 49.2, "highest_NQR_line_MHz": 25.8}, "Ba2": {"Vzz_1e21_V_per_m2": 9.24, "asymmetry": 0.37, "isotope": "137Ba", "quadrupole_coupling_size_MHz": 52.7, "highest_NQR_line_MHz": 26.9}, "Ba3": {"Vzz_1e21_V_per_m2": -6.56, "asymmetry": 0.88, "isotope": "137Ba", "quadrupole_coupling_size_MHz": 37.4, "highest_NQR_line_MHz": 21.0}, "Pd": {"Vzz_1e21_V_per_m2": 9.57, "asymmetry": 0.08, "isotope": "105Pd", "quadrupole_coupling_size_MHz": 153, "highest_NQR_line_MHz": 45.7}, "Au1": {"Vzz_1e21_V_per_m2": -31.3, "asymmetry": 0.26, "Vzz_axis": "towards a neighbouring Au", "isotope": "197Au", "quadrupole_coupling_size_MHz": 414, "highest_NQR_line_MHz": 209}, "Au2": {"Vzz_1e21_V_per_m2": 32.4, "asymmetry": 0.22, "Vzz_axis": "at 88° to its shortest bond (to Pd)", "isotope": "197Au", "quadrupole_coupling_size_MHz": 429, "highest_NQR_line_MHz": 216}, "Au3": {"Vzz_1e21_V_per_m2": -23.2, "asymmetry": 0.06, "Vzz_axis": "towards a neighbouring Pd", "isotope": "197Au", "quadrupole_coupling_size_MHz": 307, "highest_NQR_line_MHz": 154}}}, "structure": {"cell": {"a": 16.829, "b": 4.536, "c": 12.626, "beta": 131.14}, "sites": [["Ba", "2a", 0, 0, 0], ["Ba", "4i", 0.3042, 0, 0.4141], ["Ba", "4i", 0.3799, 0, 0.182], ["Pd", "4i", 0.3872, 0, 0.7407], ["Au", "2c", 0, 0, 0.5], ["Au", "4i", 0.0637, 0, 0.3319], ["Au", "4i", 0.2938, 0, 0.8564]], "relaxed_in": "r²SCAN", "starting_structure": "a calculated one from the Alexandria database"}, "ground_state": {"method": "r²SCAN", "program": "our DFT code", "energy_above_hull_meV_per_atom": 23, "magnetic_order": "none"}, "notes_on_the_results": {"notes": ["By Löwdin's projections in our DFT code, Au1's d orbitals hold 9.77 electrons, and dxy + dx²−y² − (dxz + dyz)/2 − dz² is +0.02, with z along the axis of Vzz; Au2's d orbitals hold 9.70 electrons, and dxy + dx²−y² − (dxz + dyz)/2 − dz² is 0.00, with z along the axis of Vzz; Au3's d orbitals hold 9.73 electrons, and dxy + dx²−y² − (dxz + dyz)/2 − dz² is +0.02, with z along the axis of Vzz. These counts move charge from anions to cations, so they compare only between sites with like neighbours, and to about 0.03 electron. A positive imbalance makes Vzz more positive, but uneven p orbitals, which aren't counted, often outweigh it.", "The gradient at Pd is what is left of large parts that cancel. In our repeats of gradients over 0.3 × 10²¹ V/m² that passed our other checks, our DFT code's and VASP's sizes differed by over a quarter at 3 of 36 sites of Pd.", "The gradient at Au1, Au2 and Au3 is less sure than the known error says. Those of linear gold(I) were 11 to 38% too small, and those of square-planar gold(III) up to 1.9 mm/s off, most of all where the measured one is near zero.", "At Ba1, Ba2, Ba3 and Pd, a coarser mesh of k-points may change the gradient by up to a quarter, or by 0.04 × 10²¹ V/m² where it is small.", "Where the asymmetry is near 1, Vzz's sign and axis say little."]}, "run_times": {"this_property": ["Our DFT code, r²SCAN single point with electric field gradients (12 atoms, 540 k-points): 35 s on 16 vCPUs (Intel Xeon).", "Our DFT code, r²SCAN single point with electric field gradients on a coarser k-mesh as a check (12 atoms, 300 k-points): 2.2 min on 4 vCPUs (Intel Xeon).", "Our DFT code, r²SCAN single point (12 atoms, 300 k-points): 29 s on 16 vCPUs (AMD EPYC).", "Together these used 26 vCPU-minutes."]}}